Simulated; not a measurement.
{"formula": "BaAl2Si3O4N4", "space_group": "Cmc2_1", "property": "relaxed structure and formation energy", "method": {"name": "r²SCAN", "program": "dft", "known_error": "On compounds other than oxides and halides in our tests, it missed measured formation enthalpies by 0.06 eV per atom and volumes by 1.6% on average. Its competing phases and elements may have used any of our builds. Put on one zero, their energies agreed within 0.13 meV per atom in nine of ten, but about one magnetic run in fifty ended in another state."}, "notes": ["The hull is built from a list of measured and predicted phases of these elements, in the same method. Most of those were relaxed by a learned potential and then loosely by DFT, which in a few left the potential's cell as it was.", "A label such as Al1 counts that element's sites, in the structure's order.", "Our list of phases has no other structure of this formula, so none was compared.", "The gap in r²SCAN is typically 20 to 30% too narrow, by our tests."], "caution": "Some of these results are doubtful; see the notes after them.", "structure": {"cell": {"a": 5.729, "b": 13.524, "c": 9.508}, "sites": [["Ba", "4a", 0, 0.0165, 0], ["Al", "4a", 0, 0.2873, 0.0377], ["Al", "4a", 0, 0.4736, 0.2541], ["Si", "4a", 0, 0.298, 0.4853], ["Si", "8b", 0.2445, 0.3265, 0.7606], ["O", "4a", 0, 0.4068, 0.4104], ["O", "4a", 0, 0.4068, 0.1016], ["O", "8b", 0.2494, 0.0502, 0.2592], ["N", "4a", 0, 0.2081, 0.35], ["N", "4a", 0, 0.2874, 0.8446], ["N", "8b", 0.246, 0.2893, 0.5881]], "relaxed_in": "r²SCAN", "before_relaxation": {"source": "a calculated one from the Open Quantum Materials Database", "space_group": "Cmc2_1", "cell": {"a": 5.729, "b": 13.473, "c": 9.524}, "sites": [["Ba", "4a", 0, 0.0159, 0], ["Al", "4a", 0, 0.2878, 0.0371], ["Al", "4a", 0, 0.4734, 0.2533], ["Si", "4a", 0, 0.2981, 0.4857], ["Si", "8b", 0.2444, 0.3261, 0.7611], ["O", "4a", 0, 0.4078, 0.411], ["O", "4a", 0, 0.4085, 0.0986], ["O", "8b", 0.2474, 0.0496, 0.2593], ["N", "4a", 0, 0.208, 0.351], ["N", "4a", 0, 0.2849, 0.8442], ["N", "8b", 0.2464, 0.2888, 0.5883]]}}, "values": {"formation_energy_eV_per_atom": -2.315, "energy_above_hull_meV_per_atom": 0, "cohesive_energy_eV_per_atom": 6.15, "band_gap_eV": 4.03, "gap_is_direct": false, "least_direct_gap_eV": 4.04, "density_g_per_cm3": 3.57, "volume_Å3_per_atom": 13.15, "magnetic_order": "none", "dimensions_of_bonding": 3, "is_polar": true, "nearest_neighbours_Å": {"Si–O": 1.63, "Si–N": 1.7, "Al–O": 1.71, "Ba–O": 2.85}, "neighbours": {"Ba": "8 O at 2.85 to 3.37 Å and 3 N (2 at 3.12 and 1 at 3.36 Å) [1 more N at 3.95 Å]", "Al1": "1 O at 1.73 Å and 3 N (1 at 1.84 and 2 at 1.85 Å) [AlON₃ tetrahedron, angles 104 to 116°]", "Al2": "4 O (1 at 1.71, 1 at 1.74 and 2 at 1.77 Å) [AlO₄ tetrahedron, angles 106 to 117°]", "Si1 and Si2": "1 O at 1.63 to 1.67 Å and 3 N at 1.70 to 1.77 Å [SiON₃ tetrahedron, angles 105 to 112°]", "O1 and O3": "1 Si at 1.63 to 1.67 Å, 1 Al at 1.74 to 1.77 Å (Si–O–Al 125 to 147°) and 2 Ba at 2.85 to 3.16 Å", "O2": "2 Al at 1.71 and 1.73 Å (143° apart) and 2 Ba at 3.37 Å", "N1": "3 Si (2 at 1.76 and 1 at 1.77 Å) and 1 Ba at 3.36 Å", "N2": "2 Si at 1.70 Å and 1 Al at 1.84 Å", "N3": "2 Si at 1.72 Å, 1 Al at 1.85 Å and 1 Ba at 3.12 Å"}, "shortest_distances_of_other_pairs_Å": {"Si–Si": 2.8, "Al–Si": 3.0, "Al–Al": 3.25, "Ba–Si": 3.58, "Ba–Al": 3.68}, "lowest_mixture_of_other_formulas": [{"formula": "BaAlSi5O2N7", "space_group": "P1", "share_of_atoms": 0.653, "formation_energy_eV_per_atom": -1.781, "structure_is_from": "the Materials Project"}, {"formula": "Ba2Al6O11", "space_group": "Pnnm", "share_of_atoms": 0.219, "formation_energy_eV_per_atom": -3.328, "structure_is_by_analogy": true}, {"formula": "BaAl2Si2O8", "space_group": "P2_1/c", "share_of_atoms": 0.066, "formation_energy_eV_per_atom": -3.278, "structure_is_from": "the Materials Project"}, {"formula": "Ba7Al64O103", "space_group": "P-62m", "share_of_atoms": 0.062, "formation_energy_eV_per_atom": -3.324, "structure_is_from": "the Materials Project"}], "energy_above_that_mixture_meV_per_atom": -1}, "measured": ["Measured: volume 13.14 Å³/atom (298 K, diffraction)."], "notes_on_the_results": {"notes": ["A learned potential took the relaxation's first steps, and DFT finished it. Its relaxation looked for no distortion of lower symmetry, except any that an order of spins or orbitals brings. A separate calculation of its harmonic phonons, in the same method, gave an imaginary mode. That may mean that the crystal would distort at 0 K. These values are for the structure as given.", "Through its 8 O and 3 N, Ba shares edges with 4 Ba, 5 Al and 6 Si, and corners with 2 Al and 1 Si. Through its 1 O and 3 N, Al1 shares an edge with 1 Ba, and corners with 2 Ba, 1 Al (Al–O–Al 143°) and 6 Si. Through its 4 O, Al2 shares edges with 4 Ba, and corners with 1 Al (Al–O–Al 143°) and 3 Si. Through its 1 O and 3 N, Si1 shares edges with 2 Ba, and corners with 1 Ba, 3 Al and 4 Si (Si–N–Si 121 to 122°). Through its 1 O and 3 N, Si2 shares edges with 2 Ba, and corners with 3 Al and 4 Si (Si–N–Si 111 to 122°).", "The formation energy is relative to bcc Ba, fcc Al, diamond Si, O₂ molecules and N₂ molecules.", "The relaxed crystal is itself among the listed phases, one from the Materials Project, and the Materials Project or the COD lists a sample in its space group.", "No moments survive from a start with parallel spins.", "The band gap is indirect, from the zone-boundary point k = (0, 1, 0) to Γ. The least direct gap lies at Γ. Here k is in the reciprocal axes of the conventional cell."]}, "run_times": {"relaxation_and_ground_state": ["The learned potential PET-MAD, first guess at the structure, which DFT may not use (28 atoms): 14 s on 4 vCPUs (AMD EPYC).", "r²SCAN single point (28 atoms, 32 k-points, spin-polarised): 35 s on 4 vCPUs (AMD EPYC).", "r²SCAN single point (28 atoms, 120 k-points): 13 s on 16 vCPUs (AMD EPYC).", "r²SCAN relaxation (28 atoms, 32 k-points, 5 steps): 15 s on 16 vCPUs (AMD EPYC).", "r²SCAN single point with band energies, 2 runs (28 atoms, 32 k-points): 12 s (bands at 17 k-points) and 23 s (bands at 62 k-points) on 16 vCPUs (AMD EPYC).", "Together these used 20 vCPU-minutes."]}}